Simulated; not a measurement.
{"formula": "AgInGa6", "space_group": "Pmm2", "property": "orbital make-up of the electronic states", "method": {"name": "r²SCAN, with Löwdin's projections of the states", "program": "our DFT code", "known_error": "In our tests on 61 crystals, our DFT code and VASP agreed within 0.05 eV on a centre and 1 point on a share nine times in ten, but another choice of orbitals often changes a share by 10 to 60% of itself, and typically moves a centre by 0.1 eV, or by 0.3 for an early metal's d and 0.7 for a metal's p."}, "notes": ["Our DFT code projects the states on free atoms' orbitals, made orthogonal by Löwdin's method, and our own script averages over energy, so counts and shares are approximate.", "A shell's centre is the mean energy of the middle 80% of its filled states, over all its element's atoms, and its marks are the means around their 10% and 90% points. Its count includes its share of the bonds, so a formally empty shell has one too.", "Energies are from the Fermi level, and states are counted down to −12 eV, or −17 for In 5s, In 5p, Ga 4s and Ga 4p. A shell may have gaps between its marks, so its centre is a mean and needn't be a level. Weight in a distant band can pull a mark far out, and the centre too.", "Densities of states are of both spins, and are converged to about 5%, except beside narrow peaks and in dips. Those at the Fermi level are averaged over about 0.1 eV, so beside a steep edge they take in its tail.", "The rest of the states lies in shells that aren't named, such as most elements' outer s, or in no orbital, as between the atoms. Most metals' empty p shells aren't projected on, so their neighbours' counts and shares take in part of that weight.", "These states are calculated without spin–orbit coupling, which would split In 5p."], "values": {"filled_shells": {"Ag 4d": {"electrons_per_atom": 9.7, "centre_eV": -5.14, "lower_mark_eV": -6.1, "upper_mark_eV": -4.0}, "In 5s": {"electrons_per_atom": 1.1, "centre_eV": -5.04, "lower_mark_eV": -9.6, "upper_mark_eV": -1.1}, "In 5p": {"electrons_per_atom": 1.7, "centre_eV": -4.38, "lower_mark_eV": -9.1, "upper_mark_eV": -0.8}, "Ga 4s": {"electrons_per_atom": 1.2, "centre_eV": -5.72, "lower_mark_eV": -9.9, "upper_mark_eV": -1.3}, "Ga 4p": {"electrons_per_atom": 1.9, "centre_eV": -3.95, "lower_mark_eV": -8.8, "upper_mark_eV": -0.7}}, "states_at_the_fermi_level_per_eV_per_atom": 0.3, "mean_states_per_eV_per_atom_in_ranges_from_the_fermi_level": {"−1.5 to 0 eV": 0.36, "−0.3 to 0 eV": 0.33, "0 to 0.3 eV": 0.29, "0 to 1.5 eV": 0.34}, "shares_at_the_fermi_level_percent": {"Ga 4p": 61, "Ga 4s": 20, "In 5p": 7, "In 5s": 5, "Ag 4d": 2, "the rest": 5}, "states_at_the_fermi_level_per_eV_per_atom_of_its_element": {"Ag 4d": 0.055, "In 5s": 0.11, "In 5p": 0.17, "Ga 4s": 0.078, "Ga 4p": 0.24}}, "structure": {"cell": {"a": 3.207, "b": 5.769, "c": 8.245}, "sites": [["Ag", "1a", 0, 0, 0], ["In", "1d", 0.5, 0.5, 0.253], ["Ga", "1b", 0, 0.5, 0.9628], ["Ga", "1c", 0.5, 0, 0.2719], ["Ga", "2g", 0, 0.2427, 0.5063], ["Ga", "2h", 0.5, 0.238, 0.7688]], "relaxed_in": "r²SCAN", "starting_structure": "a calculated one from the Alexandria database"}, "ground_state": {"method": "r²SCAN", "program": "our DFT code", "energy_above_hull_meV_per_atom": 106, "magnetic_order": "none"}, "notes_on_the_results": {"notes": ["Within 1.5 eV of the Fermi level the density of states, per eV and atom and averaged over about 0.1 eV, is highest (0.41) at the upper end of that range. Within 1.5 eV of the Fermi level it is lowest (0.29) at +0.10 eV."]}, "run_times": {"this_property": ["Our DFT code, r²SCAN single point with density of states (8 atoms, 330 k-points, 1,920-point k-mesh for the density of states): 35 s on 16 vCPUs (AMD EPYC)."]}}